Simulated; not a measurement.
{"formula": "NpBrCl4", "space_group": "P-1", "property": "effective masses", "method": {"name": "r²SCAN+rVV10 without spin–orbit coupling or phonons, as the bare bands' conductivity masses, averaged over each edge's carriers at 300 K", "program": "The DFT code and BoltzTraP2 26.3.1", "known_error": "We have no test on magnets or on crystals of molecules or on bands as narrow as its electrons' and holes', whose masses depend strongly on the functional, and whose real carriers often hop as small polarons."}, "notes": ["A carrier's mass is the harmonic mean over directions.", "The distance to the next band is the least at one k-point, among the states within 0.1 eV of the edge.", "A density-of-states mass is that of one band with both spins which would hold as many carriers.", "The moments are held in their order, which a real crystal may have lost at 300 K. Another order, even of nearly the same energy, can halve or double a heavy mass.", "Values are capped at 50 mₑ. A heavier mass is only rough, and the interpolation's noise can make it far too light.", "In reality an actinide's 5f bands are much changed by spin–orbit coupling and by correlation, which are left out, so the figures for any edge that is made of them are only a rough guide.", "Coordinates of k are in the reciprocal axes of the conventional cell.", "The remaining notes are on the crystal's structure and ground state.", "A partly filled 5f shell has several states in r²SCAN, and a calculation can end in one that is up to 0.1 eV per atom above the lowest, with another gap and another ranking of the magnetic orders.", "The ground state's moments on neptunium are the spins alone, without the orbital moments that spin–orbit coupling brings. The real moments on neptunium, and their order, may be quite different, or they may vanish.", "r²SCAN puts the filled 5f levels of neptunium too high and the empty ones too low, so the real gap may be much wider than r²SCAN's, as it was by 1.5 to 2 eV in our tests of three dioxides.", "With spin–orbit coupling a gap in r²SCAN+rVV10 is usually too narrow, so it needn't be nearer the real one than the gap without.", "r²SCAN+rVV10 can choose the wrong magnetic order, or give one to a crystal that really has none."], "caution": "Some of these results are doubtful; see the notes after them.", "values": {"electron_mass_mₑ": 12, "electron_masses_by_direction_mₑ": {"at 24° from [1−1−1]": 7.8, "at 3° from [101]": 9.9, "at 4° from the normal to the ac plane": "over 50"}, "electron_density_of_states_mass_mₑ": 6.7, "effective_density_of_conduction_states_at_300_K_per_cm3": 4.4e+20, "conduction_bottom_at": "Γ", "distance_to_the_next_conduction_band_of_its_spin_eV": 0.06, "distance_to_the_conduction_bottom_of_the_other_spin_eV": 0.86, "hole_mass_mₑ": 6.6, "hole_masses_by_direction_mₑ": {"at 8° from the normal to the ab plane": 3.6, "at 24° from b": 7.9, "at 3° from a": 22}, "hole_density_of_states_mass_mₑ": 6.0, "effective_density_of_valence_states_at_300_K_per_cm3": 3.7e+20, "valence_top_at": "zone-boundary point k = (0.5, 0, 0)", "distance_to_the_next_valence_band_of_its_spin_eV": 0.01, "distance_to_the_valence_top_of_the_other_spin_eV": 0.31}, "structure": {"cell": {"a": 6.262, "b": 7, "c": 9.78, "alpha": 107.85, "beta": 91.36, "gamma": 115.43}, "sites": [["Np", "2i", 0.1123, 0.2204, 0.2128], ["Br", "2i", 0.0869, 0.8127, 0.5579], ["Cl", "2i", 0.111, 0.5925, 0.8475], ["Cl", "2i", 0.2558, 0.183, 0.9542], ["Cl", "2i", 0.3185, 0.0107, 0.2572], ["Cl", "2i", 0.4693, 0.5897, 0.3307]], "relaxed_in": "r²SCAN+rVV10", "starting_structure": "a guess, made by putting other elements into another crystal's structure, and relaxing or resizing it with learned potentials"}, "ground_state": {"method": "r²SCAN+rVV10", "program": "dft", "energy_above_hull_meV_per_atom": 105, "magnetic_order": "ferromagnetic", "kind_of_order_is_decided_in_this_method": false}, "notes_on_the_results": {"notes": ["Electrons, whose edge lies at Γ: 7.85 mₑ at 24° from [1−1−1], 9.87 at 3° from [101] and 61 at 4° from the normal to the ac plane, with a harmonic mean of 12.2. Their density-of-states mass, that of one band with both spins which would hold as many carriers as all their valleys do, is 6.75 mₑ. At the edge's own wavevector, the next band of its spin lies 0.19 eV higher. Among the states within 0.1 eV of the edge, that vertical distance falls to about 0.06 eV. The other spin's edge lies about 0.86 eV higher.", "The gap of these bands, 0.79 eV, is well under HSE06's, 1.79, so their edges may be other states than the real ones, or have other shapes.", "The remaining notes are on the crystal's structure and ground state.", "The magnetic order is undecided, since the lowest states are too close to rank with confidence."]}, "run_times": {"this_property": ["r²SCAN+rVV10 single point with band energies, 5 runs (12 atoms, 144 k-points, spin-polarised): from 1.9 min (bands at 86 k-points) to 4.6 min (bands at 320 k-points) on 16 vCPUs (Intel Xeon), summing to 17 min.", "BoltzTraP2, band interpolation and Boltzmann transport (12 atoms, 12 bands, 557 irreducible k-points): 12 s on 4 vCPUs (AMD EPYC).", "Together these used 4.5 vCPU-hours."]}}